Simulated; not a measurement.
{"formula": "Ba3(PO4)2", "space_group": "P2_1/c", "property": "refractive index and optical absorption", "method": {"name": "r²SCAN by independent particles, moved to HSE06's gap, without excitons, local fields, phonons or spin–orbit coupling", "program": "dft", "known_error": "In our tests on 54 crystals with direct gaps over 1.2 eV, it missed the refractive index measured below the gap by 3% on average, while Abbe numbers were about a quarter too high, and absorption near the edge was often only half the measured."}, "notes": ["The remaining notes are on the crystal's structure and ground state.", "The gap in r²SCAN is typically 20 to 30% too narrow, by our tests."], "structure": {"cell": {"a": 5.75, "b": 10.293, "c": 10.389, "beta": 121.67}, "sites": [["Ba", "2a", 0, 0, 0], ["Ba", "4e", 0.1153, 0.1367, 0.6718], ["P", "4e", 0.3041, 0.6819, 0.2594], ["O", "4e", 0.1597, 0.6213, 0.3358], ["O", "4e", 0.217, 0.6038, 0.1137], ["O", "4e", 0.2198, 0.6739, 0.7214], ["O", "4e", 0.3837, 0.1751, 0.1332]], "relaxed_in": "r²SCAN", "starting_structure": "a guess, made by putting other elements into another crystal's structure, and relaxing or resizing it with learned potentials"}, "values": {"refractive_index_at_long_wavelengths": 1.58, "electronic_permittivity": 2.5, "refractive_index_at_589_nm": 1.59, "refractive_index_at_589_nm_by_polarisation": {"at 46° from a": 1.58, "at 14° from c": 1.6, "along b": 1.61}, "birefringence_at_long_wavelengths": 0.028, "birefringence_at_589_nm": 0.029, "abbe_number": 61, "onset_of_direct_absorption_at_1_per_μm_eV": 6.8, "onset_above_band_gap_eV": 0.97, "onset_of_direct_absorption_at_10_per_μm_eV": 7.37, "direct_absorption_at_589_nm_per_μm": 0, "efficiency_of_an_ideal_solar_cell_0.5_μm_thick_by_direct_absorption_percent": 0.0}, "measured": ["Measured on Ba3(PO4)2 (R-3m): refractive index 1.514 (at 589 nm, least principal value).", "Measured on Ba3(PO4)2 (R-3m): refractive index 1.645 (at 589 nm, greatest principal value)."], "ground_state": {"method": "r²SCAN", "program": "dft", "energy_above_hull_meV_per_atom": 120, "magnetic_order": "none"}, "notes_on_the_results": {"notes": ["Every transition is moved up by 1.04 eV, which makes the least direct gap 5.87 eV, as in HSE06. The band gap in HSE06 is 5.82 eV, and without phonons nothing is absorbed between the two.", "The transition across r²SCAN's least direct gap, at Γ, is weak: its Kane energy 2|p|²/m is 0.03 eV, as a mean over polarisations. The first transition at that point whose mean Kane energy is 1 eV or more lies 1.51 eV higher.", "Direct absorption that is under 1 per μm, but can still matter in a thick piece, begins at the least direct gap of 5.87 eV.", "Some polarisation reaches 1 per μm at 6.71 eV, and at 6.96 eV all of them do, a spread of 0.25 eV. The first polarisation lies nearly perpendicular to the ab plane and the last at 8° from a, 78° apart.", "Up to 13 eV, the mean ε₂, smoothed by 0.1 eV, has peaks of 2.2 at 8.9 eV, 2.4 at 9.9 eV, 2.5 at 11.4 eV and 2.3 at 12.7 eV.", "The onsets share the error of HSE06's gap. In our tests on crystals other than halides to which it gave 4 to 6 eV, HSE06 missed 14 measured band gaps by 0.4 eV on average, nearly always too narrow, and 28 edges of absorption by as much, either way.", "The remaining notes are on the crystal's structure and ground state.", "The crystal lies 120 meV per atom above another structure of this formula, a measured one (COD 1544726) in space group R-3m."]}, "run_times": {"this_property": ["HSE06 single point with band energies (26 atoms, 12 k-points, bands at 6 k-points): 25 s on 16 vCPUs (AMD EPYC).", "r²SCAN single point with independent-particle optics (26 atoms, 45 k-points, 219 bands, k·p interpolation between the k-points): 40 s on 16 vCPUs (AMD EPYC).", "r²SCAN single point with independent-particle optics (26 atoms, 45 k-points, 1 k-point for the optics, 89 empty bands): 18 s on 16 vCPUs (AMD EPYC).", "Together these used 22 vCPU-minutes."]}}